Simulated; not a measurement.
{"formula": "Ga3VO7", "space_group": "R3m", "property": "surface energy and band edges", "of": {"face": "(1 3 -4 1)", "terminations": ["O, with O (out of GaO) at 0.44 Å, GaO (out of GaO3) at 0.63 Å and V at 0.92 Å beneath it as cut", "2 O (out of GaO3), with Ga (out of GaO) at 0.25 Å and O at 0.84 Å beneath it as cut"]}, "method": {"name": "r²SCAN on a slab", "program": "dft"}, "notes": ["The cut isn't flat, but goes round some atoms.", "The cut breaks 11.4 Ga–O (1.86 to 2.03 Å) bonds per nm², for the two new faces together.", "The slab's two sides differ, so its energy and stress are their means, and any pair of numbers is in the order of the terminations.", "The slab is bare and stoichiometric. A learned potential (PET-OMat) chose its cut.", "The remaining notes are on the crystal's structure and ground state.", "In our tests on thirteen oxides of pentavalent V, the gap in r²SCAN was from 13% narrower than the measured one to 30% wider, and more often wider."], "caution": "Some of these results are doubtful; see the notes after them.", "values": {"mean_surface_energy_J_per_m2": null, "ionisation_energy_eV": null, "electron_affinity_eV": null}, "structure": {"cell": {"a": 8.074, "c": 6.941}, "sites": [["Ga", "9b", 0.1253, 0.8747, 0], ["V", "3a", 0, 0, 0.594], ["O", "3a", 0, 0, 0.8521], ["O", "9b", 0.2031, 0.7969, 0.774], ["O", "9b", 0.2201, 0.7799, 0.1869]], "relaxed_in": "r²SCAN", "starting_structure": "a calculated one, made by putting other elements into a structure from the Materials Project or the Crystallography Open Database and relaxing it with the learned potential PET-OMat", "slab": {"atoms": 99, "thickness_A": 16.8, "surface_cell": {"a": 6.57, "b": 10.65, "gamma": 89.6}}}, "ground_state": {"method": "r²SCAN", "program": "dft", "energy_above_hull_meV_per_atom": 22, "magnetic_order": "none"}, "notes_on_the_results": {"notes": ["As cut, the slab has an electric field inside, from a polar cut or from charge that passes between its sides, and it wasn't relaxed. Another termination of this face needn't have one. Such a field tilts a slab's levels, and makes its energy depend on its thickness. So its figures are unreliable, and none is given as a value."], "on_the_method": {"known_error": "None applies, since it gives no value."}}, "run_times": {"this_property": ["The learned potential PET-OMat, first guess at the structure, which DFT may not use (11 atoms): 11 s on 4 vCPUs (Intel Xeon).", "The learned potential PET-OMat, screening and relaxations of candidate slabs, 5 runs (at most 128 atoms): from 1.9 min (1 face) to 8.2 min (13 faces) on 16 vCPUs (AMD EPYC), summing to 19 min.", "r²SCAN single point, 17 runs: from 30 s (55 atoms, 16 k-points, cell with vacuum) to 10 min (99 atoms, 54 k-points, cell with vacuum) on 16 vCPUs (AMD EPYC), summing to 48 min.", "r²SCAN single point, 8 runs: from 9 s (11 atoms, 96 k-points) to 29 s (33 atoms, 6 k-points, cell with vacuum) on 4 vCPUs, summing to 2.5 min.", "r²SCAN relaxation in a fixed cell (33 atoms, 12 k-points, cell with vacuum, 5 steps): 40 s on 4 vCPUs (Intel Xeon 6975P-C).", "r²SCAN relaxation in a fixed cell (55 atoms, 12 k-points, cell with vacuum, 6 steps): 37 s on 16 vCPUs (AMD EPYC).", "r²SCAN single point with band energies (55 atoms, 16 k-points, bands at 29 k-points, cell with vacuum): 58 s on 16 vCPUs (AMD EPYC).", "r²SCAN single point with band energies, 2 runs (11 atoms, bands at 1 k-point): 7 s (54 k-points) and 8 s (4×4×4 k-mesh) on 4 vCPUs (AMD EPYC).", "HSE06 single point with band energies (11 atoms, 54 k-points, bands at 3 k-points): 17 s on 16 vCPUs (AMD EPYC).", "HSE06 single point (33 atoms, 6 k-points, cell with vacuum): 4.6 min on 16 vCPUs (AMD EPYC).", "Together these used 20 vCPU-hours.", "These runs were for 7 cuts of its faces together."]}}